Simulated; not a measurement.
{"material": "amorphous Si₂₅Se₇₅", "nominal_atomic_percent": {"Se": 75.0, "Si": 25.0}, "how_its_cells_were_made": "A learned potential (a NEP) cooled 6 melts of about 100 atoms (starting temperature 1200 K) at 0.7 K/ps, under 0.3 GPa, and another, PET-MAD, annealed them. VASP, in r²SCAN+rVV10 without spin, then relaxed each glass's atoms and volume at 0 K. The melts were cooled under a load, which was chosen to bring six trial glasses near their measured densities. So fast a quench leaves more disorder than a real glass has, and the composition may really crystallise or unmix.", "cell": "Number 5 of 6. One cell's values scatter about the glass's.", "atoms_in_the_cell": {"Se": 75, "Si": 25}, "structure": {"method": "A learned potential's quench, last relaxed in r²SCAN+rVV10 by our DFT code.", "cubic_cell_side_angstrom": 14.495, "positions_angstrom": {"Se": [[6.01, 4.35, 11.44], [7.1, 10.71, 12.22], [1.88, 4.04, 1.65], [10.16, 11.01, 7.63], [6.04, 14.29, 2.24], [5.3, 1.16, 13.57], [14.16, 0.96, 10.84], [6.58, 1.25, 7.11], [2.7, 9.88, 10.92], [3.69, 4.21, 4.85], [13.49, 14.22, 14.11], [2.61, 4.82, 12.96], [1.1, 13.58, 11.06], [13.78, 8.29, 10.72], [14.34, 1.68, 13.04], [8.41, 8.43, 6.07], [14.04, 6.48, 0.13], [1.55, 8.23, 7.71], [8.46, 12.24, 10.93], [4.57, 10.93, 3.23], [9.86, 5.08, 13.32], [4.72, 13.15, 10.75], [2.48, 7.85, 1.2], [0.3, 2.35, 4.4], [3.32, 12.74, 0.23], [6.81, 13.2, 7.64], [2.59, 5.59, 10.72], [5.83, 9.89, 8.54], [12.65, 9.19, 5.72], [8.92, 13.46, 5.18], [0.52, 6.19, 4.05], [7.51, 6.85, 9.45], [5.63, 4.45, 0.64], [7.77, 9.18, 9.66], [7.03, 1.28, 10.42], [4.34, 7.45, 2.61], [3.52, 0.95, 6.96], [7.91, 7.1, 1.51], [12.27, 4.32, 7.0], [1.29, 3.94, 7.68], [3.15, 1.97, 10.52], [1.07, 10.43, 4.68], [13.61, 9.85, 2.02], [5.28, 7.51, 13.35], [7.89, 5.41, 4.43], [8.75, 2.37, 1.35], [7.03, 1.88, 4.95], [11.23, 7.35, 2.51], [1.25, 0.22, 7.33], [12.65, 4.63, 10.82], [11.52, 8.8, 13.51], [12.66, 2.03, 7.54], [12.17, 3.05, 1.19], [12.62, 13.14, 5.64], [4.94, 4.36, 8.07], [0.01, 11.26, 8.39], [0.47, 10.73, 13.39], [10.0, 14.48, 8.97], [8.48, 10.93, 1.08], [11.0, 13.94, 2.21], [4.33, 8.59, 9.86], [3.47, 11.58, 6.9], [6.75, 11.8, 14.27], [2.58, 13.78, 3.81], [10.53, 1.75, 12.49], [8.45, 4.68, 6.64], [10.35, 10.82, 3.77], [10.96, 2.0, 4.59], [11.0, 7.15, 8.33], [12.27, 11.78, 11.41], [5.24, 1.68, 3.43], [3.14, 0.54, 14.28], [6.6, 7.21, 5.16], [7.53, 9.27, 2.41], [9.5, 3.82, 9.58]], "Si": [[9.25, 13.15, 7.45], [4.85, 5.28, 13.18], [12.66, 8.12, 0.89], [5.75, 6.71, 0.95], [10.63, 3.82, 11.56], [2.97, 11.7, 4.66], [1.08, 6.18, 1.83], [3.3, 3.25, 6.91], [11.43, 11.14, 5.75], [10.3, 3.09, 14.34], [11.97, 9.26, 3.52], [10.73, 1.71, 2.35], [4.97, 0.86, 11.34], [10.95, 14.2, 4.48], [6.83, 13.55, 10.0], [4.14, 13.0, 2.37], [11.37, 4.98, 8.96], [0.87, 9.44, 9.52], [14.08, 12.67, 12.51], [0.27, 2.16, 6.7], [1.5, 10.37, 6.9], [13.16, 9.85, 12.27], [8.85, 6.76, 7.59], [4.15, 3.99, 10.18], [1.59, 4.16, 3.92]]}}, "density": {"method": "The volume that VASP's r²SCAN+rVV10 gave after the learned potential's quench.", "known_error": "It was about 4% under the measured density in 32 chalcogenide glasses and films.", "g_per_cm3": 3.61}, "thermal_conductivity": {"method": "Calculated by the harmonic theory of Allen and Feldman, in r²SCAN+rVV10 without spin, by our plane-wave PAW DFT code. That relaxed the cell's atoms again at its volume, to 0.003 eV/Å, and found its force constants by perturbation theory, at 300 eV and Γ. They were interpolated to 4×4×4 wavevectors, with the long-ranged forces of the Born charges. A mode's diffusivity sums its couplings to the others by the heat flux, and we gave that sum's delta function a Gaussian's standard deviation of 0.44 meV, which is four spacings of the lower half of the modes. The modes have Bose–Einstein statistics, and the structure is frozen at every temperature. Anharmonicity, the long free paths of sound waves, any electrons' heat and a film's interfaces are left out.", "known_error": "It usually reads low, and it failed its check on changes. For about 35 chalcogenide glasses and films at room temperature, it gave a median of about 0.75 of the measured value, and 0.6 to 1.15 for eight in ten. Most bulk selenides read about 0.7, as did Ge₂Sb₂Te₅, the best-measured film, while one laboratory's films and two Te-rich glasses mostly read high. It followed the changes among bulk Ge–Ga–Se glasses, but among like tellurides it did worse than assuming none. Other temperatures are unchecked, and many such glasses soften or crystallise below 600 K.", "cautions": ["Some of these results are doubtful; see the notes after them."], "at_300_k_w_per_m_k": 0.154, "along_x_y_and_z_at_300_k_w_per_m_k": [0.117, 0.118, 0.227], "by_temperature_w_per_m_k": {"100 K": 0.131, "150 K": 0.141, "200 K": 0.148, "250 K": 0.152, "300 K": 0.154, "400 K": 0.157, "500 K": 0.158, "600 K": 0.159}, "notes_on_the_results": {"cautions": ["In this cell, some interpolated modes away from Γ are imaginary, and are left out."]}}, "dielectric_response": {"method": "Perturbation theory in r²SCAN+rVV10 by our DFT code, on one shifted k-point, with the ions' part from the harmonic modes at Γ. One soft mode can dominate that part in a cell.", "known_error": "These weren't checked against measurements, and defect levels in a quenched cell's gap can inflate them. In 99 chalcogenide cells the electronic constant was a median 6% above that of a method in VASP, and the static one 9%.", "electronic_dielectric_constant": 5.31, "static_dielectric_constant": 6.85, "mean_born_charges_e": {"Se": -0.74, "Si": 2.23}}, "run_times": ["r²SCAN+rVV10 relaxation, perturbation theory with a field and Allen–Feldman sums in our DFT code (100 atoms): 794 s on 16 vCPUs (AMD EPYC)."]}